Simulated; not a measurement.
{"formula": "Tm2Ru2O7", "space_group": "Fd-3m", "property": "band gap and magnetic moments under pressure", "method": {"name": "r²SCAN, from cells of slightly less and more volume with the shape and atoms relaxed, at 0 K", "program": "our DFT code", "known_error": "In our tests of r²SCAN on nine mostly stiff crystals without moments, the gap's dE/d ln V was on average 1.0 eV from the measured one and its dE/dP 7 meV per GPa, though a soft crystal's error per GPa can be many times that, and those tests say nothing of a magnet's slopes; none of those tests used our PAW files with 4f in the core."}, "notes": ["With 4f held in the core, the band edges are those of the other electrons, and the real crystal may have a 4f level between them.", "The remaining notes are on the crystal's structure and ground state.", "Tm is calculated as trivalent, with its 4f electrons held in the core, so their moment and levels are left out. Its PAW file is pslibrary's, regenerated with an added f projector that was set by agreement with VASP.", "Tm's empty 4f level may really lie below the conduction band, and narrow the gap.", "r²SCAN can choose the wrong magnetic order, or give one to a crystal that really has none."], "caution": "Some of these results are doubtful; see the notes after them.", "structure": {"origin_choice": 2, "cell": {"a": 10.048}, "sites": [["Tm", "16c", 0, 0, 0], ["Ru", "16d", 0.5, 0.5, 0.5], ["O", "8a", 0.125, 0.125, 0.125], ["O", "48f", 0.4109, 0.125, 0.125]], "relaxed_in": "r²SCAN", "starting_structure": "a calculated one from the Materials Project"}, "values": {"gap_slope_with_pressure_meV_per_GPa": -3.9, "gap_slope_with_log_volume_eV": 0.85, "least_direct_gap_slope_with_log_volume_eV": 0.85, "log_moment_slope_with_log_volume": 0.36, "hydrostatic_bulk_modulus_GPa": 218}, "ground_state": {"method": "r²SCAN", "program": "our DFT code", "energy_above_hull_meV_per_atom": 0, "band_gap_eV": 0.12, "magnetic_order_without_4f_moments": "antiferromagnetic", "kind_of_order_is_decided_in_this_method": false}, "notes_on_the_results": {"notes": ["With 1% less and more volume (steps of 0.01 in ln V), and the shape and atoms relaxed, in the same magnetic order, the pressure changes by +2.22 and −2.13 GPa, which is a bulk modulus of 218 GPa.", "The r²SCAN gap changes by −8 meV when squeezed and by +9 meV when stretched, so dE/d ln V is 0.85 eV and dE/dP is −3.9 meV per GPa.", "The least direct gap changes by −8 meV when squeezed and by +9 meV when stretched, so its dE/d ln V is 0.85 eV and its dE/dP is −3.9 meV per GPa.", "The integral of the spin density's size, which is 0.33 μB per atom, changes by −0.36% when squeezed and by +0.35% when stretched, so d ln m/d ln V is 0.36.", "A slope of under 1 eV in the volume is within the method's error, so even its sign is unsure.", "The remaining notes are on the crystal's structure and ground state.", "The magnetic order is undecided, since the states that were compared may fill their orbitals differently.", "In its magnetic order, a distortion shifts atoms by up to 0.02 Å, which is averaged out in the structure that is given.", "Without a U, the gap in r²SCAN of a compound with moments on an open d shell can be several times too narrow.", "The ground state leaves out spin–orbit coupling, which is strong on Ru, and can change or remove the moments, and with them the order and any gap."]}, "run_times": {"this_property": ["Our DFT code, r²SCAN relaxation in a fixed cell, 5 runs (44 atoms, 72 k-points, spin-polarised): from 42 s (1 step) to 91 s (5 steps) on 16 vCPUs (AMD EPYC), summing to 5.8 min.", "Our DFT code, r²SCAN single point with band energies, 3 runs (44 atoms, 72 k-points, bands at 48 k-points, spin-polarised): 64 to 77 s each on 16 vCPUs (AMD EPYC), summing to 3.6 min.", "Together these used 2.5 vCPU-hours."]}}